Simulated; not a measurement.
{"formula": "La3Au2N", "space_group": "C2/c", "property": "Mössbauer parameters", "of": {"nucleus": "197Au"}, "method": {"name": "r²SCAN", "program": "dft", "known_error": "Those of linear gold(I) were 11 to 38% too small, and those of square-planar gold(III) up to 1.9 mm/s off, most of all where the measured one is near zero."}, "notes": ["Spin–orbit coupling is left out, which can move the gradients at and beside Au. In our tests it moved some heavy elements' by next to nothing, and Bi's in Bi₂Se₃ by over half.", "The line was fitted to shifts from −1.47 to +2.45 mm/s, so one outside that range may be further off."], "structure": {"cell": {"a": 12.037, "b": 7.458, "c": 7.268, "beta": 106.02}, "sites": [["La", "4e", 0, 0.1026, 0.25], ["La", "8f", 0.1364, 0.4336, 0.9835], ["Au", "8f", 0.1744, 0.1728, 0.6418], ["N", "4e", 0, 0.4186, 0.25]], "relaxed_in": "r²SCAN", "starting_structure": "a calculated one from the Alexandria database"}, "values": {"sites": {"Au": {"isomer_shift_mm_per_s": null, "quadrupole_splitting_mm_per_s": 3.14, "Vzz_1e21_V_per_m2": 29.5, "asymmetry": 0.14, "Vzz_axis": "towards a neighbouring La"}}}, "ground_state": {"method": "r²SCAN", "program": "dft", "energy_above_hull_meV_per_atom": 76, "magnetic_order": "none"}, "notes_on_the_results": {"notes": ["The parameters are for atoms at rest. Velocities are for the γ ray of 77.3 keV. The splitting has the sign of eQVzz, for the ground level's tabulated quadrupole moment Q of +547 mb (Stone, IAEA, INDC(NDS)-0833, 2021).", "At Au the isomer shift comes out as +7.65 mm/s.", "By Löwdin's projections in the DFT code, Au's d orbitals hold 9.61 electrons, and dxy + dx²−y² − (dxz + dyz)/2 − dz² is +0.02, with z along the axis of Vzz. These counts move charge from anions to cations, so they compare only between sites with like neighbours, and to about 0.03 electron. A positive imbalance makes Vzz more positive, but uneven p orbitals, which aren't counted, often outweigh it.", "The isomer shift is against a source in Pt, from the density at the nucleus by a straight line that is fitted to the measured shifts of 12 sites. It misses those by nearly a fifth of their range, so the shift isn't given as a value.", "The remaining notes are on the crystal's structure and ground state.", "Another structure of this formula, one from Alexandria in space group Cmcm, lies 51 meV per atom below the crystal."]}, "run_times": {"this_property": ["r²SCAN single point with electric field gradients (12 atoms, 576 k-points): 2.0 min on 4 vCPUs (Intel Xeon).", "r²SCAN single point with electric field gradients on a coarser k-mesh as a check (12 atoms, 294 k-points): 50 s on 4 vCPUs (Intel Xeon).", "r²SCAN single point (12 atoms, 294 k-points): 38 s on 16 vCPUs (Intel Xeon).", "Together these used 21 vCPU-minutes."]}}